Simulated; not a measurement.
{"formula": "In2ZrI4Cl2", "space_group": "C2/m", "property": "relaxed structure and formation energy", "method": {"name": "r²SCAN+rVV10", "program": "our DFT code", "known_error": "On layered crystals in our tests, it missed measured formation enthalpies by 0.08 eV per atom and volumes by 1.9% on average. Its competing phases and elements may have used any of our builds. Put on one zero, their energies agreed within 0.13 meV per atom in nine of ten, but about one magnetic run in fifty ended in another state."}, "notes": ["The values with spin–orbit coupling rest on a further run, with no atom moved. All the others leave it out. In our tests on six compounds, our DFT code and VASP differed by 0.01 eV per atom on average in the coupling's effect on the formation energy.", "The hull is built from a list of measured and predicted phases of these elements, in the same method. Most of those were relaxed by a learned potential and then loosely by DFT, which in a few left the potential's cell as it was.", "In our tests the cohesive energies of 22 transition metals missed by 0.4 eV per atom on average, and a compound carries its elements' errors in proportion.", "Our list of phases has no other structure of this formula, so none was compared.", "The gap of a halide in r²SCAN+rVV10 is typically 25 to 35% too narrow, by our tests."], "caution": "Some of these results are doubtful; see the notes after them.", "structure": {"cell": {"a": 12.522, "b": 8.043, "c": 6.285, "beta": 96.97}, "sites": [["In", "4i", 0.3274, 0, 0.7689], ["Zr", "2a", 0, 0, 0], ["I", "8j", 0.1085, 0.2542, 0.784], ["Cl", "4i", 0.1464, 0, 0.2891]], "relaxed_in": "r²SCAN+rVV10", "before_relaxation": {"source": "a calculated one from the Alexandria database", "space_group": "C2/m", "cell": {"a": 13.35, "b": 8.24, "c": 7.421, "beta": 112.3}, "sites": [["In", "4i", 0.2779, 0, 0.7913], ["Zr", "2a", 0, 0, 0], ["I", "8j", 0.0814, 0.2484, 0.8128], ["Cl", "4i", 0.1728, 0, 0.2813]]}}, "values": {"formation_energy_eV_per_atom": -1.109, "energy_above_hull_meV_per_atom": 28, "cohesive_energy_eV_per_atom": 3.3, "band_gap_eV": 1.76, "gap_is_direct": false, "least_direct_gap_eV": 2.17, "density_g_per_cm3": 4.75, "volume_Å3_per_atom": 34.9, "magnetic_order": "none", "formation_energy_with_spin_orbit_eV_per_atom": -1.096, "band_gap_with_spin_orbit_eV": 1.69, "least_direct_gap_with_spin_orbit_eV": 2.02, "dimensions_of_bonding": 2, "is_polar": false, "nearest_neighbours_Å": {"Zr–Cl": 2.42, "Zr–I": 2.88, "In–I": 3.43}, "neighbours": {"In": "6 I (2 at 3.43, 2 at 3.45 and 2 at 4.03 Å) [2 more I at 4.16 Å]", "Zr": "2 Cl at 2.42 Å (180° apart) and 4 I at 2.88 Å [ZrCl₂I₄ octahedron]", "I": "1 Zr at 2.88 Å and 3 In (1 at 3.43, 1 at 3.45 and 1 at 4.03 Å)", "Cl": "1 Zr at 2.42 Å"}, "shortest_distances_of_other_pairs_Å": {"In–Cl": 3.55}, "lowest_mixture_of_other_formulas": [{"formula": "In2ZrI6", "space_group": "P2_1/c", "share_of_atoms": 0.5, "formation_energy_eV_per_atom": -0.842, "structure_is_from": "Alexandria"}, {"formula": "ZrCl4", "space_group": "P2/c", "share_of_atoms": 0.278, "formation_energy_eV_per_atom": -2.161, "structure_is_from": "the Materials Project"}, {"formula": "InI", "space_group": "Cmcm", "share_of_atoms": 0.222, "formation_energy_eV_per_atom": -0.522, "structure_is_from": "the Materials Project"}], "energy_above_that_mixture_meV_per_atom": 28}, "notes_on_the_results": {"notes": ["DFT reaches this structure both by itself and after a learned potential has taken the relaxation's first steps. No distortion of lower symmetry was looked for, except any that an order of spins or orbitals brings, so the crystal may be unstable against one.", "The crystal's relaxation moved far from the starting structure.", "Through its 6 I, In shares a face with 1 In, edges with 2 In and 3 Zr, and corners with 4 In (In–I–In 172°). Through its 4 I and 2 Cl, Zr shares edges with 6 In.", "The strongest bonds, judged by their lengths, form layers, and the shortest contact between those is In–Cl at 3.55 Å.", "The formation energy is relative to fcc In, ω-Zr (lower in r²SCAN+rVV10 than its usual form), solid I₂ and Cl₂ molecules.", "No moments survive from a start with parallel spins.", "The band gap is indirect, from the zone-boundary point k = (0.5, 0.5, −0.5) to Γ. The least direct gap lies at a point near k = (0.19, 0, −0.34). Here k is in the reciprocal axes of the conventional cell."]}, "run_times": {"relaxation_and_ground_state": ["The learned potential PET-MAD, first guess at the structure, which DFT may not use (9 atoms): 13 s on 4 vCPUs (AMD EPYC).", "Our DFT code, r²SCAN+rVV10 single point, 3 runs (9 atoms): from 8 s (24 k-points) to 16 s (24 k-points, spin-polarised) on 4 vCPUs (Intel Xeon), summing to 40 s.", "Our DFT code, r²SCAN+rVV10 relaxation, 2 runs (9 atoms): 7 s (126 k-points, 2 steps) and 16 s (30 k-points, 8 steps) on 16 vCPUs (Intel Xeon).", "Our DFT code, r²SCAN+rVV10 relaxation, 2 runs (9 atoms, 24 k-points): 10 s (4 steps) and 22 s (9 steps) on 4 vCPUs (Intel Xeon).", "Our DFT code, r²SCAN+rVV10 single point with band energies (9 atoms, 30 k-points, bands at 78 k-points): 9 s on 16 vCPUs (Intel Xeon).", "Our DFT code, r²SCAN+rVV10 single point with band energies, 3 runs (9 atoms, 30 k-points): from 14 s (bands at 15 k-points) to 19 s (bands at 43 k-points) on 4 vCPUs (Intel Xeon), summing to 47 s.", "Our DFT code, r²SCAN+rVV10+SOC single point with band energies (9 atoms, 24 k-points, bands at 12 k-points): 12 s on 16 vCPUs (Intel Xeon).", "Together these used 21 vCPU-minutes."]}}